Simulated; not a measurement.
{"series": "Wet etching of InF₂(H₂O)–OIn(OH)₂(H₂O), with 3 further water molecules", "what_changes": "the etchant", "about": "These values are gathered from the members' own records, and the series may have further members that aren't given here. A pair of members is compared in the methods that have both. The methods disagree on it if two put it in opposite orders, each by more than any stated margin, and it's otherwise too close to tell if one is within that margin. Signs are counted likewise. A percentage is null where the mean size is within the margin. Agreement between methods doesn't show that they're right.", "quantities": [{"quantity": "the free-energy barrier at 25 °C, in kJ/mol, as the largest rise from the separate reactants, their complex or an intermediate", "methods_and_checks": ["Each cluster is a free molecule, whose name gives the bond that breaks after a dash, or as atoms 1 and 2 of its SMILES, and one step's rate isn't a film's etch rate. The functionals' values are def2-TZVPD single points by PySCF 2.15.1, in SMD water unless another continuum is named, on B3LYP-D4's structures, which a learned potential proposed, and with B3LYP-D4's vibrations. Any CCSD(T) is Psi4 1.11's DLPNO, with MP2's correction to the basis limit and ωB97M-V's solvation. The separate reactants are the cluster alone, and the etchant with its waters, each at 1 mol/L but for water, which is pure. Every method's barrier is along the path whose top is the lowest found by ωB97M-V, though it may start from a minimum beside that path, and every method's highest free energy is on that same path, which needn't be the lowest by the other methods. These calculations missed their check against measurements. ωB97M-V's barriers are 13 kJ/mol (17%) off on average for molecules in water, and order 49 of 53 clearly different pairs rightly, but its differences are about as far off as the measured ones are large. Against films' etch rates it's 27 kJ/mol (30%) off for Si, Ge and their compounds, and 44 (54%) too low for metals' oxides. It orders only 24 of 35 clear pairs of films rightly, and wrongly makes nitride faster than silica in dilute HF, and Ge slower than Si in H₂O₂.", "A metal starts with at most four neighbours here, fewer than it has in many solids, and so may react far more easily than its film. Its levels include its uptake of water, which is taken to be fast, so they aren't like for like with a nonmetal's. It can take up only the case's own few waters, which it shares with any second metal, so it may still have too few.", {"for": ["OH⁻", "H₃O⁺ (hydrolysis)"], "about": "Water's own path also runs in such a bath, so a barrier above water's doesn't mean that this etchant slows the step."}, {"for": ["HF with H₃O⁺", "HCl"], "about": "The etchant's parts start together, and the cost of bringing them together from a dilute bath is left out."}], "members": [{"member": "water", "note": "Hydrolysis. The cluster's form has OH(In) and OH(In)(In) in place of the named form's O(In)(In) and OH₂(In), since none was found that is clearly lower by ωB97M-V.", "ωB97M-V": 45.2, "PBE0-D3(BJ)": 37.3, "r²SCAN-D4": 40.8, "LC-ωPBE-D3(BJ)": 41.8, "ωB97M-V in C-PCM": 47.3}, {"member": "OH⁻", "note": "Hydrolysis. The cluster's form has OH(In) and OH(In)(In) in place of the named form's O(In)(In) and OH₂(In), since none was found that is clearly lower by ωB97M-V.", "ωB97M-V": 31.7, "PBE0-D3(BJ)": 26.8, "r²SCAN-D4": 29.2, "LC-ωPBE-D3(BJ)": 29.6, "ωB97M-V in C-PCM": 40.4}, {"member": "H₃O⁺ (hydrolysis)", "note": "Hydrolysis. The cluster's form has OH(In) and OH(In)(In) in place of the named form's O(In)(In) and OH₂(In), since none was found that is clearly lower by ωB97M-V.", "ωB97M-V": 49.4, "PBE0-D3(BJ)": 41.8, "r²SCAN-D4": 46.6, "LC-ωPBE-D3(BJ)": 46.4, "ωB97M-V in C-PCM": 52.7}, {"member": "HF", "note": "Binding first. The cluster's form has OH(In) and OH(In)(In) in place of the named form's O(In)(In) and OH₂(In), since none was found that is clearly lower by ωB97M-V.", "ωB97M-V": 51.1, "PBE0-D3(BJ)": 42.8, "r²SCAN-D4": 45.6, "LC-ωPBE-D3(BJ)": 48.1, "ωB97M-V in C-PCM": 57.1}, {"member": "F⁻", "note": "Binding first. The cluster's form has OH(In) and OH(In)(In) in place of the named form's O(In)(In) and OH₂(In), since none was found that is clearly lower by ωB97M-V.", "ωB97M-V": 53.2, "PBE0-D3(BJ)": 48.5, "r²SCAN-D4": 51.7, "LC-ωPBE-D3(BJ)": 51.8, "ωB97M-V in C-PCM": 59.2}, {"member": "HF₂⁻", "note": "Binding first. The cluster's form has OH(In) and OH(In)(In) in place of the named form's O(In)(In) and OH₂(In), since none was found that is clearly lower by ωB97M-V.", "ωB97M-V": 44.9, "r²SCAN-D4": 44.5, "LC-ωPBE-D3(BJ)": 47.9, "ωB97M-V in C-PCM": 51.4}, {"member": "HF with H₃O⁺", "note": "Binding first. Its zero leaves out the coming together of HF and H₃O⁺ from a dilute bath, whose free energy is +21 kJ/mol by ωB97M-V at 1 mol/L, from three waters round each. The cluster's form has OH(In) and OH(In)(In) in place of the named form's O(In)(In) and OH₂(In), since none was found that is clearly lower by ωB97M-V.", "ωB97M-V": 48.7, "r²SCAN-D4": 49.0, "LC-ωPBE-D3(BJ)": 53.6, "ωB97M-V in C-PCM": 41.6}, {"member": "H₃PO₄", "note": "Binding first. The cluster's form has OH(In) and OH(In)(In) in place of the named form's O(In)(In) and OH₂(In), since none was found that is clearly lower by ωB97M-V.", "ωB97M-V": 33.6, "PBE0-D3(BJ)": 30.3, "r²SCAN-D4": 24.3, "LC-ωPBE-D3(BJ)": 32.2, "ωB97M-V in C-PCM": 45.6}, {"member": "HCl", "note": "Binding first. Its zero leaves out the coming together of Cl⁻ and H₃O⁺ from a dilute bath, whose free energy is +22 kJ/mol by ωB97M-V at 1 mol/L, from three waters round each. The cluster's form has OH(In) and OH(In)(In) in place of the named form's O(In)(In) and OH₂(In), since none was found that is clearly lower by ωB97M-V.", "ωB97M-V": 39.0, "PBE0-D3(BJ)": 32.4, "r²SCAN-D4": 34.7, "LC-ωPBE-D3(BJ)": 35.7, "ωB97M-V in C-PCM": 41.9}, {"member": "H₂O₂, keeping its O–O bond", "note": "Binding first. The cluster's form has OH(In) and OH(In)(In) in place of the named form's O(In)(In) and OH₂(In), since none was found that is clearly lower by ωB97M-V. Its record lists a doubt.", "ωB97M-V": 46.1, "PBE0-D3(BJ)": 45.7, "r²SCAN-D4": 42.4, "LC-ωPBE-D3(BJ)": 44.9, "ωB97M-V in C-PCM": 38.5}]}, {"quantity": "the path's highest free energy above the separate reactants at 25 °C, in kJ/mol", "methods_and_checks": ["Each cluster is a free molecule, whose name gives the bond that breaks after a dash, or as atoms 1 and 2 of its SMILES, and one step's rate isn't a film's etch rate. The functionals' values are def2-TZVPD single points by PySCF 2.15.1, in SMD water unless another continuum is named, on B3LYP-D4's structures, which a learned potential proposed, and with B3LYP-D4's vibrations. Any CCSD(T) is Psi4 1.11's DLPNO, with MP2's correction to the basis limit and ωB97M-V's solvation. The separate reactants are the cluster alone, and the etchant with its waters, each at 1 mol/L but for water, which is pure. Every method's barrier is along the path whose top is the lowest found by ωB97M-V, though it may start from a minimum beside that path, and every method's highest free energy is on that same path, which needn't be the lowest by the other methods. These calculations missed their check against measurements. ωB97M-V's barriers are 13 kJ/mol (17%) off on average for molecules in water, and order 49 of 53 clearly different pairs rightly, but its differences are about as far off as the measured ones are large. Against films' etch rates it's 27 kJ/mol (30%) off for Si, Ge and their compounds, and 44 (54%) too low for metals' oxides. It orders only 24 of 35 clear pairs of films rightly, and wrongly makes nitride faster than silica in dilute HF, and Ge slower than Si in H₂O₂.", "A metal starts with at most four neighbours here, fewer than it has in many solids, and so may react far more easily than its film. Its levels include its uptake of water, which is taken to be fast, so they aren't like for like with a nonmetal's. It can take up only the case's own few waters, which it shares with any second metal, so it may still have too few.", {"for": ["OH⁻", "H₃O⁺ (hydrolysis)"], "about": "Water's own path also runs in such a bath, so a barrier above water's doesn't mean that this etchant slows the step."}, {"for": ["HF with H₃O⁺", "HCl"], "about": "The etchant's parts start together, and the cost of bringing them together from a dilute bath is left out."}], "members": [{"member": "water", "ωB97M-V": -30.1, "PBE0-D3(BJ)": -23.3, "r²SCAN-D4": -48.8, "LC-ωPBE-D3(BJ)": -23.9, "ωB97M-V in C-PCM": -52.5}, {"member": "OH⁻", "ωB97M-V": -65.7, "PBE0-D3(BJ)": -50.1, "r²SCAN-D4": -78.3, "LC-ωPBE-D3(BJ)": -51.0, "ωB97M-V in C-PCM": -102.0}, {"member": "H₃O⁺ (hydrolysis)", "ωB97M-V": -58.0, "PBE0-D3(BJ)": -38.4, "r²SCAN-D4": -65.4, "LC-ωPBE-D3(BJ)": -44.7, "ωB97M-V in C-PCM": -81.8}, {"member": "HF", "ωB97M-V": -52.6, "PBE0-D3(BJ)": -27.0, "r²SCAN-D4": -62.2, "LC-ωPBE-D3(BJ)": -36.3, "ωB97M-V in C-PCM": -69.7}, {"member": "F⁻", "ωB97M-V": -22.5, "PBE0-D3(BJ)": -10.6, "r²SCAN-D4": -39.1, "LC-ωPBE-D3(BJ)": -9.6, "ωB97M-V in C-PCM": -61.3}, {"member": "HF₂⁻", "ωB97M-V": -41.8, "PBE0-D3(BJ)": -21.0, "r²SCAN-D4": -61.3, "LC-ωPBE-D3(BJ)": -23.3, "ωB97M-V in C-PCM": -78.5}, {"member": "HF with H₃O⁺", "ωB97M-V": -112.3, "r²SCAN-D4": -110.2, "LC-ωPBE-D3(BJ)": -89.4, "ωB97M-V in C-PCM": -135.2}, {"member": "H₃PO₄", "ωB97M-V": -90.7, "PBE0-D3(BJ)": -75.9, "r²SCAN-D4": -105.4, "LC-ωPBE-D3(BJ)": -83.7, "ωB97M-V in C-PCM": -104.2}, {"member": "HCl", "ωB97M-V": -91.6, "PBE0-D3(BJ)": -63.8, "r²SCAN-D4": -90.3, "LC-ωPBE-D3(BJ)": -74.3, "ωB97M-V in C-PCM": -122.2}, {"member": "H₂O₂, keeping its O–O bond", "ωB97M-V": -24.2, "PBE0-D3(BJ)": -10.4, "r²SCAN-D4": -43.8, "LC-ωPBE-D3(BJ)": -14.4, "ωB97M-V in C-PCM": -54.0}]}, {"quantity": "the free energy of the whole reaction with the neutral reagent, between separate molecules with no explicit water at 25 °C, in kJ/mol", "methods_and_checks": ["Each cluster is a free molecule, whose name gives the bond that breaks after a dash, or as atoms 1 and 2 of its SMILES, and one step's rate isn't a film's etch rate. The functionals' values are def2-TZVPD single points by PySCF 2.15.1, in SMD water unless another continuum is named, on B3LYP-D4's structures, which a learned potential proposed, and with B3LYP-D4's vibrations. Any CCSD(T) is Psi4 1.11's DLPNO, with MP2's correction to the basis limit and ωB97M-V's solvation. The separate reactants are the cluster alone, and the etchant with its waters, each at 1 mol/L but for water, which is pure.", "Against eight measured equilibria, ωB97M-V's net reactions are 28 kJ/mol (109%) too favourable for the four in which HF replaces a borate's OH, and 6 (47%) off on average for the rest.", {"for": ["HF"], "about": "Against the NBS tables (Wagman et al., J. Phys. Chem. Ref. Data 11, Suppl. 2, 1982), ωB97M-V in SMD hydrates a lone HF 14 kJ/mol (43%) too weakly, and a water 4 kJ/mol (16%) too strongly, which by itself makes the side with HF too high."}], "members": [{"member": "water", "note": "The form of [OH][In]([OH])(<-[OH2])[O][In](<-[OH2])([F])[F] that is used has OH(In) and OH(In)(In) in place of the named form's O(In)(In) and OH₂(In), since none was found that is clearly lower by ωB97M-V.", "ωB97M-V": 40.4, "PBE0-D3(BJ)": 45.1, "r²SCAN-D4": 43.6, "LC-ωPBE-D3(BJ)": 44.7, "CCSD(T)": 40.7, "ωB97M-V in C-PCM": 45.8}, {"member": "HF", "note": "The form of [OH][In]([OH])(<-[OH2])[O][In](<-[OH2])([F])[F] that is used has OH(In) and OH(In)(In) in place of the named form's O(In)(In) and OH₂(In), since none was found that is clearly lower by ωB97M-V.", "ωB97M-V": 7.0, "PBE0-D3(BJ)": 13.2, "r²SCAN-D4": 9.7, "LC-ωPBE-D3(BJ)": 8.3, "CCSD(T)": 10.3, "ωB97M-V in C-PCM": 17.5}, {"member": "H₃PO₄", "note": "The form of [OH][In]([OH])(<-[OH2])[O][In](<-[OH2])([F])[F] that is used has OH(In) and OH(In)(In) in place of the named form's O(In)(In) and OH₂(In), since none was found that is clearly lower by ωB97M-V.", "ωB97M-V": 4.5, "PBE0-D3(BJ)": 7.0, "r²SCAN-D4": 8.1, "LC-ωPBE-D3(BJ)": 5.5, "CCSD(T)": 3.9, "ωB97M-V in C-PCM": 9.4}, {"member": "HCl", "note": "The form of [OH][In]([OH])(<-[OH2])[O][In](<-[OH2])([F])[F] that is used has OH(In) and OH(In)(In) in place of the named form's O(In)(In) and OH₂(In), since none was found that is clearly lower by ωB97M-V.", "ωB97M-V": -41.2, "PBE0-D3(BJ)": -39.9, "r²SCAN-D4": -37.1, "LC-ωPBE-D3(BJ)": -35.0, "CCSD(T)": -40.2, "ωB97M-V in C-PCM": -34.2}, {"member": "H₂O₂, keeping its O–O bond", "note": "The form of [OH][In]([OH])(<-[OH2])[O][In](<-[OH2])([F])[F] that is used has OH(In) and OH(In)(In) in place of the named form's O(In)(In) and OH₂(In), since none was found that is clearly lower by ωB97M-V.", "PBE0-D3(BJ)": 57.9, "r²SCAN-D4": 53.0, "LC-ωPBE-D3(BJ)": 58.6, "CCSD(T)": 53.4, "ωB97M-V in C-PCM": 61.3}]}]}